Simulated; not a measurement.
{"step": "Ir(C2H4)2(Cp)* → Ir(C2H4)(Cp)* + C2H4*", "covered_by": "O*, 14 in the cell, or 7.7 a nm²", "abbreviations": {"Cp": "cyclopentadienyl, C5H5"}, "face": "Ir(211)", "about": "Part of a network of reactions for the thermal atomic layer deposition of Ir on itself. The slab was cut from the crystal at rev-vdW-DF2's lattice (a = 3.859 Å), and is 8.5 Å thick, with its lowest 50% of atoms held. It has (111) terraces three atoms wide, between (100) steps. In rev-vdW-DF2's tests of this slab with Cl, CO and an adatom, a finer k-mesh than the energies' moved an energy of adsorption by up to 0.008 eV (0.4%), a wider cell (where the site was the same) by 0.009 eV (0.5%), and more held layers by 0.02 eV (1.2%), where the percentages are of those energies' mean size.", "method": "Plane-wave PAW DFT in our DFT code. rev-vdW-DF2 made the structures and vibrations, from starts that learned potentials proposed, and r²SCAN+rVV10, optB88-vdW and RPBE are single points on those structures. optB88-vdW is close kin to rev-vdW-DF2, so their agreement shows little. RPBE has no dispersion, so it binds large fragments too weakly, to the slab and to each other. A star marks what is adsorbed. Energies are electronic, with no zero-point energy unless they say so. PET-MAD ran with D3 dispersion. The slab is Ir120, with its lowest 60 atoms held, in a cell of 1.82 nm² by 27.5 Å, with a dipole correction. Its k-mesh is 2×2 shifted for structures and 2×2 shifted for energies, which are extrapolated from a Gaussian smearing of 0.2 eV. Each energy had a search for lower electronic states. rev-vdW-DF2's also tested for a magnet, and the other methods have spin only where it found one. In a bond or a structure the slab's atoms are marked (s) and the layer's (l), and z is from the slab's highest atom under the layer alone. Atoms count as bonded within 1.22 times the sum of their covalent radii plus 0.1 Å, and hollows of different stacking aren't told apart. Wavenumbers are with the slab held still, so by the reduced mass the stretch of a bond to one of its atoms is too low, by up to about half where that atom is much the lighter. The layer is held still too, so the stretch of a heavy atom's bond to one of its light atoms can be several times too low. The layer's copies are spectators, and whatever the equation names is added to them. Every structure has that same count, which stay whole on the slab but are arranged anew, and its energy is taken against the layer alone, as its own search arranged it, which needn't be the lowest way. What is added can squeeze the spectators into the rest of a small cell, which can cost more than on a wide face at this coverage. Only a metal atom that is added, bare or in a complex, may bond to spectators, and not if one of its ligands is their like. Any other bond to one counts as another species, and so as another step. Whether such a layer would form, or last at a process's temperature, isn't tested here. Each reactant and product is at its lowest found, in a cell of its own with the whole layer. But Ir(C2H4)2(Cp)* was sought by landing the free molecule, so a lower form may lie behind a barrier. A path may pass through such a form, and the values still count from the given one.", "the_layer_alone_in_rev-vdW-DF2": {"copies_by_their_bonds": {"O to 2 Ir": 10, "O to 3 Ir": 4}}, "search": "The learned potential PET-MAD began 32 scans, tried tops in 64 further arrangements of the spectators, and refined the lowest. DFT tried 3 of its lowest paths, and a lower one may exist. Moves between sites, of the spectators too, are taken to be faster than the step.", "known_errors": ["Against 15 barriers of small molecules on Ru, Rh, Ir and NiAl, derived from measurements (three are those of functionals that match molecular beams, one of them RPBE), the mean absolute error was 0.41 eV (46% of the mean size) in rev-vdW-DF2, 0.50 (55%) in r²SCAN+rVV10, 0.35 (39%) in optB88-vdW and 0.16 (18%) in RPBE. On average rev-vdW-DF2 put the 7 from the gas 0.56 eV (77%) too low, the 5 splittings on the surface 0.29 eV (31%) too low and the 3 recombinations 0.28 eV (22%) too high. In rev-vdW-DF2, 29 differences between them of over 0.2 eV (0.87 on average) were 58% off, and 86% had the right sign. So rev-vdW-DF2 missed our pass mark (0.2 eV and 25%, with differences under 50% off and 85% right in sign). RPBE met it. Trends between faces are barely tested. No measured case had a halogen, a precursor or a large ligand, or was on Mo or a silicide.", "In all 26 whole reactions that were checked against tabulated enthalpies (of metal halides, carbonyls and RuO₄), all four methods put the way from the gaseous precursor to the film too far uphill, by a mean 1.6 to 1.9 eV a molecule (47% to 57% of the mean size). Their spread doesn't show this error, and how it's shared among the steps is unknown.", "That check is of clean faces. Among spectators only two values were checked, water's binding among O on Ru and CO's barrier to burning among O on Rh (with 0.44 of a layer, against the measured 0.5), and the mean absolute error was 0.18 eV (20% of the mean size) in rev-vdW-DF2, 0.33 (37%) in r²SCAN+rVV10, 0.18 (21%) in optB88-vdW and 0.27 (30%) in RPBE. These are too few for a pass.", "A lower arrangement may exist. A fragment that is no step's reactant has seldom had such a start.", "Of 161 random states and tops on covered faces, a search twice as long from another seed found one lower by over 0.1 eV for 29 (18%), by 1.12 eV at most, and only a higher one for 25. It found one for 1 of the 2 that had none.", "In 14 random cases with no spin in the narrower cells, VASP's r²SCAN+rVV10 gave the saddles' heights over their two ends within 0.008 eV of this program's on average (1.0% of their mean size), and 0.04 eV at worst."], "outcome": "The top is a saddle that was converged on DFT's forces, with a negative curvature along its mode. DFT relaxations from its two sides gave the structures before and after it. Those could stop at 0.05 eV/Å, so either may be a shelf and no true minimum.", "top_above_the_reactants_eV": {"covered": {"rev-vdW-DF2": 0.89, "r²SCAN+rVV10": 0.87, "optB88-vdW": 0.79, "RPBE": 0.8, "range": "0.10 eV, 12% of their mean size (0.10 eV without RPBE)"}}, "top_above_the_free_molecule_eV": {"covered": {"rev-vdW-DF2": -1.07, "r²SCAN+rVV10": -1.45, "optB88-vdW": -1.4, "RPBE": 0.57, "range": "2.02 eV, 180% of their mean size (0.38 eV without RPBE)", "signs": "differ, but only by RPBE's"}}, "rates": {"about": "By transition-state theory, at kT/h over the highest in free energy of the top and the two sides, with no tunnelling, diffusion or count of equivalent paths. Where two fragments meet, a constant is per site, and is to be multiplied by both coverages. The adsorbate's atoms vibrate harmonically on a rigid slab, with imaginary modes and those under 50 cm⁻¹ raised to that, which understates the entropy of what is loosely bound. They leave out the layer's own vibrations and the entropy of its arrangements. The products apart have no energy here, so no rise to them is counted.", "°C": [200, 300, 400], "forward": {"rev-vdW-DF2_zero_point_change_to_the_top_eV": -0.03, "rev-vdW-DF2_prefactor_over_the_top_at_300_°C_per_s": "2.1e+13", "log10_rate_constant_per_s": {"rev-vdW-DF2": [4.1, 5.7, 6.9], "r²SCAN+rVV10": [4.3, 5.9, 7.1], "optB88-vdW": [5.1, 6.6, 7.7], "RPBE": [5.1, 6.6, 7.6], "range": [1.0, 0.9, 0.8], "range_without_RPBE": [1.0, 0.9, 0.8]}}, "from_the_gas": {"about": "Of an ideal gas that is trapped at every collision, and then either leaves or takes this step, on 15 sites a nm². It assumes a free way to where the path begins, which may be a ready hole in the layer, so the real chance may be orders of magnitude lower.", "collisions_per_site_and_s_at_10_Pa": [4600.0, 4100.0, 3800.0], "log10_chance_per_collision_if_the_way_in_is_free": {"rev-vdW-DF2": [0.0, 0.0, 0.0], "r²SCAN+rVV10": [0.0, 0.0, 0.0], "optB88-vdW": [0.0, 0.0, 0.0], "RPBE": [-11.7, -10.4, -9.4], "range": [11.7, 10.4, 9.4], "range_without_RPBE": [0.0, 0.0, 0.0]}}}, "in_rev-vdW-DF2": {"apart": {"Ir(C2H4)2(Cp)*": "C to 1 Ir"}, "along_the_path": {"before": {"eV_against_the_top_on_the_structures_mesh": -0.34, "parting_Ir1–C5_Å": 2.28, "bonded": "it lies clear of the slab; Ir to a spectator's O"}, "top": {"eV_against_the_top_on_the_structures_mesh": 0.0, "parting_Ir1–C5_Å": 2.84, "bonded": "no bond to the slab; Ir to a spectator's O"}, "after": {"eV_against_the_top_on_the_structures_mesh": -0.12, "parting_Ir1–C5_Å": 3.81, "bonded": "no bond to the slab; Ir to a spectator's O"}}, "at_the_top": {"bonds_to_the_slab_Å": "none, and the nearest contact is 2.85 Å", "own_bonds_Å": {"C2–C5": 1.35, "Ir1–C8": 2.19, "Ir1–C11": 2.18, "C8–C11": 1.41, "Ir1–C14": 2.18, "Ir1–C16": 2.29, "C14–C16": 1.44, "Ir1–C18": 2.28, "C16–C18": 1.42, "Ir1–C20": 2.19, "C18–C20": 1.45, "Ir1–C22": 2.15, "C14–C22": 1.45, "C20–C22": 1.43}, "bader_charge_e": 1.3, "bader_charges_e": {"Ir1": 0.82, "C2": -0.02, "C5": -0.05, "C8": -0.09, "C11": -0.07, "C14": -0.06, "C16": -0.04, "C18": -0.06, "C20": -0.08, "C22": -0.08}, "work_function_eV": {"the_layer_alone": 6.82, "with_it": 4.66}, "wavenumbers_cm-1": "78i 36 43 60 75 98 104 111 130 133 166 172 184 248 283 334 349 371 386 457 549 557 730 798 803 808 810 830 850 884 913 932 938 944 960 973 980 1003 1009 1015 1042 1048 1100 1183 1206 1221 1242 1322 1334 1341 1386 1411 1416 1427 1485 1587 3031 3046 3047 3054 3092 3113 3123 3129 3137 3148 3149 3153 3167", "to_the_nearest_spectators_Å": ["Ir1–O(l) 1.99", "H12–O(l) 2.21", "H12–O(l) 2.26"]}}, "notes": ["Ir(C2H4)2(Cp)* is bound differently on the clean face (Ir to 5 Ir; C to 1 Ir (×6); H to 1 Ir), so the two faces' values are of unlike states.", "The clean face's top is no saddle.", "The two faces' tops are bound in unlike ways, so their difference includes a change of path."], "doubts": ["Some of these results are doubtful; see the notes after them."], "notes_on_the_results": {"doubts": ["Ir(C2H4)2(Cp)* on the clean face has a ring that lies on the slab, and holds its Ir by only one carbon, so it's well on the way to splitting.", "In rev-vdW-DF2 1 of 5 starts of Ir(C2H4)2(Cp)* on the clean face didn't stay as they were. The lowest of those became Ir(CH2CH)(C2H4)(Cp)* + H*, 0.21 eV above the given state, which may be short-lived.", "On PET-MAD 14 of 112 starts of Ir(C2H4)2(Cp)* on the clean face broke up, so it may split as it lands. Its state is only the lowest that stayed whole."]}, "run_times": ["a search for a fragment's layers with the learned potential PET-MAD (158 atoms): 4,424 s on 16 vCPUs (AMD EPYC).", "anneals by molecular dynamics, and relaxations with a learned potential, and not DFT (134 atoms): 85 s on one shared H100.", "relaxations with a learned potential, and not DFT (134 atoms): 1 s on one shared H100.", "rev-vdW-DF2 relaxation of a slab in our DFT code, 4 runs (134 atoms): 183 to 268 s each on 16 vCPUs (AMD EPYC, Intel Xeon).", "rev-vdW-DF2 single point on a slab in our DFT code, with a search for lower electronic states, 4 runs (134 to 157 atoms): 111 to 935 s each on 16 vCPUs (AMD EPYC, Intel Xeon).", "a search for a fragment's poses with the learned potential PET-MAD (143 atoms): 3,011 s on 16 vCPUs (Intel Xeon).", "a search for a step's saddles with the learned potential PET-MAD, 2 runs (143 to 157 atoms): 1,935 to 4,744 s each on 16 vCPUs (Intel Xeon).", "a search for a fragment's poses among spectators with the learned potential PET-MAD (157 atoms): 1,896 s on 16 vCPUs (Intel Xeon).", "rev-vdW-DF2 search for a saddle and its ends in our DFT code, with the learned potential PET-MAD choosing the steps (157 atoms): 10,387 s on 16 vCPUs (Intel Xeon).", "r²SCAN+rVV10 single point on a slab in our DFT code, with a search for lower electronic states, 2 runs (134 to 157 atoms): 302 to 823 s each on 16 vCPUs (AMD EPYC, Intel Xeon).", "optB88-vdW single point on a slab in our DFT code, with a search for lower electronic states, 2 runs (134 to 157 atoms): 170 to 332 s each on 16 vCPUs (AMD EPYC, Intel Xeon).", "RPBE single point on a slab in our DFT code, with a search for lower electronic states, 2 runs (134 to 157 atoms): 85 to 224 s each on 16 vCPUs (AMD EPYC, Intel Xeon).", "rev-vdW-DF2 force constants of an adsorbate by finite differences in our DFT code, 4 runs (157 atoms): 1,865 to 5,853 s each on 16 vCPUs (AMD EPYC, Intel Xeon)."]}